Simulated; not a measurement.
{"formula": "K3ErY2Se6", "space_group": "C2/m", "property": "band gap", "method": {"name": "HSE06, without phonons or spin–orbit coupling", "program": "our DFT code", "known_error": "In our tests on six semiconductors with 4f electrons in the core, HSE06's gap was narrower than the measured one, mostly an edge of absorption, by 0.35 eV on average and by up to 0.6."}, "notes": ["HSE06's band edges were sought on its k-mesh, at points where the ground state's bands lie at or near their edges, and where its own levels pointed to a narrower gap. So a place that symmetry doesn't fix is usually taken from those bands, and is only rough.", "Real 4f levels can lie within the gap, and absorb light below it.", "Coordinates of k are in the reciprocal axes of the conventional cell.", "The remaining notes are on the crystal's structure and ground state.", "Er is calculated as trivalent, with its 4f electrons held in the core, so their moment and levels are left out. Its PAW file is pslibrary's, regenerated with an added f projector that was set by agreement with VASP."], "values": {"band_gap_eV": 2.76, "gap_type": "indirect", "valence_top_at": "Γ", "conduction_bottom_at": "zone-boundary point k = (0.5, 0.5, −0.5)", "least_direct_gap_eV": 3.3, "least_direct_gap_at": "near k = (0, 0.85, 0)"}, "structure": {"cell": {"a": 7.208, "b": 12.486, "c": 7.925, "beta": 107.65}, "sites": [["K", "2a", 0, 0, 0], ["K", "4g", 0, 0.3328, 0], ["Er", "2d", 0, 0.5, 0.5], ["Y", "4h", 0, 0.1666, 0.5], ["Se", "4i", 0.2386, 0, 0.7075], ["Se", "8j", 0.2343, 0.3347, 0.7072]], "relaxed_in": "r²SCAN+rVV10", "starting_structure": "a calculated one from the Alexandria database"}, "ground_state": {"method": "r²SCAN+rVV10", "program": "our DFT code", "energy_above_hull_meV_per_atom": 0, "band_gap_eV": 2.28, "magnetic_order_without_4f_moments": "none"}, "run_times": {"this_property": ["Our DFT code, HSE06 single point with band energies (12 atoms, 30 k-points, bands at 6 k-points): 4.1 min on 16 vCPUs (Intel Xeon)."]}}